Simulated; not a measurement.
{"formula": "CeO2", "space_group": "Fm-3m", "property": "a dopant's or impurity's charge states, levels and formation energy", "of": {"defect": "Sb on Ce's site"}, "series": ["Guests on Ce's site in CeO2 (Fm-3m)", "Sb on Ce's site in different crystals"], "results": {"r²SCAN": {"method": {"name": "r²SCAN supercell at one k-point, searched from several starting structures in PBEsol, corrected for its size, and set against HSE06's band edges, with the energies of the states that are stable or nearly so from a larger supercell of 117 atoms", "program": "VASP 6.6.1 for the supercells and the alignment of the band edges, and our DFT code for the host's permittivities, gap in HSE06 and competing phases, with our own scripts for the search, the relaxations and the size correction", "known_error": "As it's run here, 16 levels of single donors were 0.12 eV from measured ones on average, or 39% of their mean depth. It gave no value for 4 more, which may be the harder ones. The tests of the method as it's run here weren't blind: the calculation, and our rules for which values count, were refined after results on those cases had been seen, though nothing was fitted to them. With earlier builds and no larger supercell, a blind test missed our pass mark on 20 donors, whose depths were 0.15 eV from measured ones on average (75% of the mean depth). Formation energies were checked only for 8 interstitial 3d metals in Si, and were 0.43 eV (16%) from measured ones on average, and mostly too low.", "formation_energies": "They are VASP's, all raised by 0.04 eV, which is our DFT code's difference from it on single points at a charge of +1, each with its own elements. That is because VASP's PAW files here are lighter."}, "values": {"host_band_gap_in_HSE06_eV": 3.63, "stable_charges": [1, -1], "transition_levels": [{"charges": "+1/-1", "above_valence_band_eV": 2.57, "below_conduction_band_eV": 1.06}], "formation_energy_with_fermi_level_at_valence_band_top_eV": {"+1": -1.17, "-1": 3.98}, "formation_energy_with_fermi_level_in_mid_gap_eV": 0.65, "growth_for_these_energies": {"favours_the_defect": "most", "chemical_potentials_from_elements_at_0_K_eV": {"Sb": -0.57, "Ce": -7.25}, "in_equilibrium_with": ["solid SbO₂ from the Materials Project"]}}, "bader_charges": {"method": "Bader's partition of r²SCAN's density in our DFT code, on VASP's structures and spins, in units of e. They are usually much smaller than formal charges.", "by_the_cell's_charge": {"+1": {"guest": 2.99, "atom_that_it_replaces": 2.41, "nearest_neighbours": [{"element": "O", "count": 6, "mean_charge": -1.23, "in_the_perfect_crystal": -1.2}]}, "−1": {"guest": 2.12, "atom_that_it_replaces": 2.41, "nearest_neighbours": [{"element": "O", "count": 8, "mean_charge": -1.22, "in_the_perfect_crystal": -1.2}]}}}, "second_code": {"method": "Our DFT code repeated the stable states in r²SCAN as single points on VASP's structures and spins, with its own PAW files and its own energies of the elements. It then searched each for a lower electronic state, with the spin free and the atoms held. The structures, the band edges, any change in a larger supercell and any hydrogen-like estimate are taken from the first calculation, so those aren't checked.", "levels_above_valence_band": {"(+1/−1)": {"VASP_eV": 2.57, "dft_eV": 2.61, "difference_as_percent_of_the_gap": 1.0}}, "formation_energy_from_the_elements_in_mid_gap": {"VASP_eV": 7.28, "dft_eV": 7.32, "difference_as_percent": 0.6}, "search_by_charge": {"+1": "It found no state more than 0.05 eV lower.", "−1": "It found no state more than 0.05 eV lower."}}}, "HSE06": {"method": {"name": "HSE06 supercell at one k-point, with the atoms relaxed from where r²SCAN left them after a search in PBEsol, and corrected for its size, with r²SCAN's changes of energy in a larger supercell of 117 atoms", "program": "Our DFT code, after the semilocal runs in VASP 6.6.1, with our own scripts for the search, the relaxations and the size correction", "known_error": "As it's run here, 19 levels of single donors were 0.10 eV from measured ones on average, or 32% of their mean depth. It gave no value for 1 more, which may be the harder ones. The tests of the method as it's run here weren't blind: the calculation, and our rules for which values count, were refined after results on those cases had been seen, though nothing was fitted to them. With an earlier build of VASP, no larger supercell and the atoms held, a blind test missed our pass mark on 20 donors, whose depths were 0.13 eV from measured ones on average (59% of the mean depth)."}, "values": {"host_band_gap_eV": 3.63, "stable_charges": [1, -1], "transition_levels": [{"charges": "+1/-1", "above_valence_band_eV": 2.78, "below_conduction_band_eV": 0.85}]}}, "DD-RSH-CAM": {"method": {"name": "DD-RSH-CAM supercell at one k-point, with the atoms relaxed from where r²SCAN left them after a search in PBEsol, and corrected for its size, with r²SCAN's changes of energy in a larger supercell of 117 atoms", "program": "Our DFT code, after the semilocal runs in VASP 6.6.1, with our own scripts for the search, the relaxations and the size correction", "known_error": "As it's run here, 20 levels of single donors were 0.15 eV from measured ones on average, or 50% of their mean depth, and mostly too deep. The tests of the method as it's run here weren't blind: the calculation, and our rules for which values count, were refined after results on those cases had been seen, though nothing was fitted to them. With an earlier build of VASP, no larger supercell and the atoms held, a blind test missed our pass mark on 17 donors, whose depths were 0.19 eV from measured ones on average (79% of the mean depth)."}, "values": {"host_band_gap_eV": 5.13, "stable_charges": [1, -1], "further_charges_may_be_stable": true, "transition_levels": [{"charges": "+1/-1", "above_valence_band_eV": 3.29, "below_conduction_band_eV": 1.84}]}}}, "formation_energy_from_the_elements_in_mid_gap": {"about": "The guest comes from its element at 0 K, and any atom that it replaces returns to its own, so no compound limits their chemical potentials. The Fermi level is in the middle of HSE06's gap, and each method has its own lowest charge there. The elements have r²SCAN's structures and magnetic orders in each method, but for weak moments and moves worth under 0.05 eV, and any change that r²SCAN found in a larger supercell is added in each. Unless it's noted otherwise, the r²SCAN and rev-vdW-DF2 values are VASP's, shifted by our DFT code's difference from it on single points in r²SCAN. The HSE06 value comes from the same code and supercells as its levels, with no dispersion forces. The rev-vdW-DF2 value comes from single points in VASP on r²SCAN's structures and spins, at each charge within 0.5 eV of the lowest in r²SCAN. HSE06's and rev-vdW-DF2's formation energies haven't been checked against measurements. HSE06's value rests on elemental Ce, and a hybrid is poorly suited to a metal with partly filled d bands.", "r²SCAN": {"program": "VASP, shifted towards our DFT code", "charge": 1, "energy_eV": 7.32}, "HSE06": {"program": "our DFT code", "charge": 1, "energy_eV": 7.53, "by_charge_with_fermi_level_at_valence_band_top_eV": {"+1": 5.71, "−1": 11.28}}, "rev-vdW-DF2": {"program": "VASP, shifted towards our DFT code", "charge": 1, "energy_eV": 7.32}, "agreement": {"on_the_sign": "they agree", "spread_eV": 0.21, "spread_as_percent_of_the_mean_size": 3}}, "explaining_quantities": {"about": "These are for the first supercell, and the charges that came out stable, except those whose energy is only an estimate. Each functional relaxes from the last one's structure, and stops once it's predicted to gain under 8 meV more (16 in r²SCAN, after its first step), so distances may be a few hundredths of an Å off its own minimum, or still the last one's. One k-point can split bonds that should be equal, by as much as 6% for a soft centre in a narrow gap, and so a splitting of that size doesn't show a real distortion. A guest's move off its site may be false too. Orbitals are Kohn–Sham ones at the supercell's one k-point, which misses the band edges, and count from that functional's own valence-band top with no correction for the cell's charge, so they aren't transition levels. The nearest atoms needn't all be bonded.", "host_band_edges_on_r²SCAN's_structure_with_the_mean_potentials_aligned": {"r²SCAN": {"valence_band_top_eV": 0.0, "conduction_band_bottom_eV": 2.16}, "HSE06": {"valence_band_top_eV": -0.56, "conduction_band_bottom_eV": 3.07}}, "host_static_permittivity_in_r²SCAN_principal_values": [28.2, 28.2, 28.2], "r²SCAN": {"moments_and_shares": "within VASP's atomic spheres", "nearest_atoms_of_the_replaced_atom_Å": {"O": [2.35, 2.35, 2.35, 2.35, 2.35, 2.35, 2.35, 2.35]}, "by_charge": {"+1": {"nearest_atoms_Å": {"O": [1.97, 1.97, 1.99, 1.99, 2.2, 2.2, 2.85, 2.86]}, "guest_off_its_site_Å": 0.19, "largest_move_of_a_host_atom_Å": 0.49, "the_cell's_moment_μB": 0, "highest_filled_orbital": {"eV": -0.02, "percent_on_the_guest": 0}, "lowest_empty_orbital": {"eV": 2.2, "percent_on_the_guest": 0}}, "-1": {"no_atom_moved_in_this_functional": true, "nearest_atoms_Å": {"O": [2.21, 2.31, 2.31, 2.31, 2.44, 2.44, 2.44, 2.58]}, "guest_off_its_site_Å": 0.12, "largest_move_of_a_host_atom_Å": 0.11, "the_cell's_moment_μB": 0, "highest_filled_orbital": {"eV": 1.13, "percent_on_the_guest": 23}, "lowest_empty_orbital": {"eV": 2.25, "percent_on_the_guest": 0}}}}, "HSE06": {"moments_and_shares": "Hirshfeld's and Voronoi's, in our DFT code", "nearest_atoms_of_the_replaced_atom_Å": {"O": [2.35, 2.35, 2.35, 2.35, 2.35, 2.35, 2.35, 2.35]}, "by_charge": {"+1": {"nearest_atoms_Å": {"O": [1.95, 1.95, 1.98, 1.98, 2.28, 2.28, 2.95, 2.95]}, "guest_off_its_site_Å": 0.19, "largest_move_of_a_host_atom_Å": 0.5, "the_cell's_moment_μB": 0, "highest_filled_orbital": {"eV": -0.14, "percent_on_the_guest": 0}, "lowest_empty_orbital": {"eV": 3.72, "percent_on_the_guest": 0}}, "-1": {"nearest_atoms_Å": {"O": [2.07, 2.27, 2.27, 2.27, 2.6, 2.6, 2.6, 2.85]}, "guest_off_its_site_Å": 0.26, "largest_move_of_a_host_atom_Å": 0.23, "the_cell's_moment_μB": 0, "highest_filled_orbital": {"eV": 1.23, "percent_on_the_guest": 25}, "lowest_empty_orbital": {"eV": 3.72, "percent_on_the_guest": 0}}}}, "DD-RSH-CAM": {"moments_and_shares": "Hirshfeld's and Voronoi's, in our DFT code", "nearest_atoms_of_the_replaced_atom_Å": {"O": [2.35, 2.35, 2.35, 2.35, 2.35, 2.35, 2.35, 2.35]}, "by_charge": {"+1": {"nearest_atoms_Å": {"O": [1.92, 1.92, 1.95, 1.95, 2.36, 2.37, 2.94, 2.94]}, "guest_off_its_site_Å": 0.16, "largest_move_of_a_host_atom_Å": 0.5, "the_cell's_moment_μB": 0, "highest_filled_orbital": {"eV": -0.16, "percent_on_the_guest": 0}, "lowest_empty_orbital": {"eV": 5.07, "percent_on_the_guest": 11}}, "-1": {"nearest_atoms_Å": {"O": [2.05, 2.26, 2.26, 2.26, 2.89]}, "guest_off_its_site_Å": 0.29, "largest_move_of_a_host_atom_Å": 0.25, "the_cell's_moment_μB": 0, "highest_filled_orbital": {"eV": 1.44, "percent_on_the_guest": 28}, "lowest_empty_orbital": {"eV": 5.2, "percent_on_the_guest": 0}}}}}, "structure": {"host": {"relaxed_in": "r²SCAN", "relaxed_by": "our DFT code", "cell": {"a": 5.438}, "sites": [["Ce", "4a", 0, 0, 0], ["O", "8c", 0.25, 0.25, 0.25]], "starting_structure": "a measured one from the Crystallography Open Database"}, "defect_in_r²SCAN": {"supercell_vectors_Å": [[-2.719, 5.438, 8.156], [8.156, 5.438, 2.719], [-8.156, 5.438, -2.719]], "the_16_nearest_atoms_from_the_guest_by_charge_Å": {"+1": [["O", -1.25, 0.88, 1.25], ["O", 1.25, 0.87, -1.25], ["O", -1.05, -1.32, -1.06], ["O", 1.06, -1.32, 1.05], ["O", -1.29, 1.23, -1.28], ["O", 1.3, 1.23, 1.28], ["O", -1.57, -1.78, 1.58], ["O", 1.58, -1.79, -1.59], ["Ce", 0.02, 2.53, 2.72], ["Ce", -0.02, 2.53, -2.72], ["Ce", -2.76, 2.55, -0.02], ["Ce", 2.76, 2.55, 0.02], ["Ce", 2.7, -0.16, 2.7], ["Ce", -2.7, -0.16, -2.71], ["Ce", -2.74, -0.25, 2.75], ["Ce", 2.74, -0.25, -2.75]], "-1": [["O", -1.27, -1.28, -1.27], ["O", -1.29, -1.3, 1.42], ["O", -1.29, 1.42, -1.29], ["O", 1.42, -1.3, -1.29], ["O", -1.32, 1.45, 1.45], ["O", 1.45, 1.45, -1.32], ["O", 1.45, -1.32, 1.45], ["O", 1.49, 1.49, 1.49], ["Ce", -2.66, 0.07, -2.65], ["Ce", -2.65, -2.66, 0.08], ["Ce", 0.08, -2.66, -2.65], ["Ce", -2.64, 0.07, 2.78], ["Ce", -2.64, 2.78, 0.08], ["Ce", 0.08, 2.78, -2.64], ["Ce", 2.78, -2.64, 0.08], ["Ce", 0.08, -2.64, 2.78]]}}}, "notes": {"on all the methods": ["Charges from +1 to −1 were calculated, in a supercell of 60 atoms whose images lie 10.2 Å apart. There, at one mean-value k-point, away from Γ, VASP relaxed 28 defect structures with PBEsol, and then, with r²SCAN, the best at each charge that the defect held. A relaxation stops, often at its first step in the second functional, once it is predicted to gain under 4 meV more in the first or 8 meV in the second (16 after its first step), and that gain is counted. One that runs out of steps may have up to 50 meV left. The size correction (after Kumagai and Oba) uses a static permittivity of 28. Of the structures in PBEsol, 16 began from random distortions, at charges of +1 and −1. Where PBEsol left other forms near the best there, the lowest few were relaxed in r²SCAN too. Last, one in PBEsol began from the best structure of a nearby charge. That stage, with its finds carried to nearby charges, lowered the first supercell's own state by 0.11 eV at +1. Since the first supercell's size can decide between close structures, three more of them, at charges of +1 and −1, were relaxed in r²SCAN in a larger one too. No clearly lower state came of that.", "Much of the conduction-band bottom lies on Ce, whose 4f levels r²SCAN misplaces, so the defect's levels are less sure than usual.", "Only the nearest neighbours are listed, so longer bonds may be left out.", "Every value leaves out spin–orbit coupling, which in r²SCAN narrows the host's gap by 0.07 eV (3%).", "The host was relaxed with its symmetry kept. On a coarser k-mesh that both codes took, VASP's gap with the supercell's PAW files differs from our DFT code's in HSE06 by −0.149 eV (−4.1%), and in DD-RSH-CAM by −0.248 eV (−4.8%). The conduction-band bottom is set by our DFT code's gap, so depths below it from VASP's cells would change by as much against VASP's own.", "DD-RSH-CAM's share of exact exchange comes from the electronic permittivity in r²SCAN, and wasn't made self-consistent. Fitted to the screening in the random-phase approximation on r²SCAN's bands, its inverse range is 1.46 Å⁻¹.", "The search can still miss a lower structure. In 91 settled defects of a random sample, twelve further random starting structures at each charge that they held lowered the least energy at some Fermi level by over 0.1 eV in 11, in r²SCAN's first supercell. The median of those falls was 0.4 eV (17% of the gap), and the largest 1.9 eV. Counting unstable charges too, 27 of 424 states fell by over 0.1 eV. This record's values include no such further random structures.", "At a charge of +1, the stage with random starts replaced the search's earlier state, for a gain of under 0.5 eV. That earlier state may not have gone on to any larger supercell or hybrid, where it could be the lower. ", "To scale any error here, 0.1 eV is 2.8% of this crystal's gap in HSE06. The tests and other runs of ours that the methods' notes cite mostly used earlier builds of the programs."], "on r²SCAN": ["Aligned by the mean electrostatic potential, HSE06's valence-band top lies 0.56 eV below r²SCAN's, and its conduction-band bottom 0.91 eV above r²SCAN's, whose gap is 2.16 eV with the supercell's settings. Unless it is said below, a deep level stays put while those edges move, so its depth changes by that edge's shift.", "With r²SCAN, VASP also relaxed the states that are stable or nearly so in a larger supercell, of 117 atoms whose images lie 12.8 Å apart, and corrected them likewise. That changed their energies by +0.11 eV at +1 and +0.03 eV at −1. The results include those changes, while the structures are the first cell's. Any other charge takes the change of the nearest one that was repeated. Counting from the valence-band top, the first cell alone gave (+1/−1) at 2.62 eV. A still larger cell might move the formation energy by up to as much again, either way.", "The level (+1/−1) takes more than one electron at once (negative U), and there the charge 0 lies 0.60 eV higher with its electron self-trapped (and its self-interaction taken out).", "At a charge of +1, it has 6 O at 1.97 to 2.20 Å, where Ce had 8 O at 2.35 Å (of which 2 O are now 2.86 Å away). At a charge of −1, it has 8 O at 2.21 to 2.58 Å, where Ce had 8 O at 2.35 Å.", "These further numbers aren't settled. The distortion that traps the electron costs 0.51 eV, so that its light would peak at 2.66 eV.", "With the Fermi level at the valence-band top, the formation energy is 2.00 eV at a charge of 0. By these runs that charge is never stable.", "O₂ is taken as no richer than at 1000 K and 1 bar, and all else is at 0 K. With the Fermi level less than 1.17 eV above the valence-band top its energy is below zero, so it would form until it had pushed the Fermi level back.", "HSE06 often makes so wide a gap too narrow, by a few tenths of an eV or, in the widest, by over 2 eV, so levels may lie further from one edge or both than is given, and one just inside the true gap may be missed. The edges' error also passes into the formation energies of charged states, and of those with a shallow or localised carrier.", "The chemical potentials rest on energies at 0 K in r²SCAN, by our DFT code, of the elements, the host and any competing phases, each relaxed within its symmetry and searched for lower magnetic states in small cells. Those phases were picked from lists of known and predicted crystals by earlier calculations and learned potentials' estimates, so one may have been missed. Unmeasured cells that seem to be only the host with a little of the guest weren't counted.", "The formation energy depends only on the difference between the two chemical potentials, and other pairs may give the same."], "on HSE06": ["Our DFT code then relaxed the perfect cell and three of the defect's structures in HSE06, on the same lattice. The perfect cell's atoms hardly moved. The valence-band top is the perfect cell's highest level, moved by HSE06's step from its k-point to the true top, and the gap of 3.6 eV is HSE06's by our DFT code.", "At each structure's end our DFT code searched for a lower electronic state, with the net spin free. The atoms were held in that search, so it can miss a state that is lower only once they have moved. For the states that count it found none more than 0.03 eV lower.", "With r²SCAN, VASP also relaxed the states that are stable or nearly so in a larger supercell, of 117 atoms whose images lie 12.8 Å apart, and corrected them likewise. That changed their energies by +0.11 eV at +1 and +0.03 eV at −1. HSE06 wasn't run in that cell, and its energies at those charges are given the same changes. Any other charge takes the change of the nearest one that was repeated.", "As the Fermi level rises through the gap, the defect's charge goes from +1 to −1. (+1/−1) lies 2.78 eV above the valence-band top and 0.85 eV below the conduction-band bottom. It takes more than one electron at once (negative U), and there the charge 0 lies 0.14 eV higher.", "Counting from the valence-band top, the study from r²SCAN's energies, in the same gap, has (+1/−1) at 2.57 eV.", "At a charge of +1, it has 6 O at 1.95 to 2.28 Å, where Ce had 8 O at 2.35 Å (of which 2 O are now 2.95 Å away). At a charge of −1, it has 4 O at 2.07 to 2.27 Å, where Ce had 8 O at 2.35 Å (of which 4 O are now 2.60 to 2.85 Å away), and lies 0.3 Å off the site.", "The defect's own relaxation in HSE06 gained 0.11 eV at +1, 0.14 eV at 0 and 0.11 eV at −1.", "The following capture's numbers are only for information, and aren't settled, since one of its two states isn't counted as stable. Of that relaxation, 0.21 eV is the correction for the cell's size, mostly for the ions' polarisation beyond it. The motion and its forces are only those within the cell. By the forces that set off that motion, the phonons' mean energy is 36 meV, and so the Huang–Rhys factor is 40. That makes the band 0.54 eV wide at half its height in the cold, and 0.69 eV at 300 K. The two states' parabolas cross 0.25 eV up, which is the classical barrier to capture without light. Any error in HSE06's gap passes into these energies. The two charges' structures weren't found in matching places and orientations, and copies that are alike in the crystal can differ in energy in this supercell at its one k-point. So the final state was relaxed again from its copy nearest the initial structure, and ended 0.10 eV higher. The relaxation above is to the state as first found, and is unsure by at least that difference, which is 7% of it. That isn't among the levels above, since the state at a charge of 0 misses being stable by 0.14 eV where it comes nearest. In that state, with one unpaired electron and 94% of the atoms' spin on one Ce, it has 6 O at 1.96 to 2.21 Å, where Ce had 8 O at 2.35 Å (of which 2 O are now 2.99 Å away).", "HSE06 often makes so wide a gap too narrow, by a few tenths of an eV or, in the widest, by over 2 eV, so levels may lie further from one edge or both than is given, and one just inside the true gap may be missed."], "on DD-RSH-CAM": ["Our DFT code then relaxed the perfect cell and three of the defect's structures in DD-RSH-CAM, on the same lattice. The perfect cell's atoms hardly moved. The valence-band top is the perfect cell's highest level, moved by DD-RSH-CAM's step from its k-point to the true top, and the gap of 5.1 eV is DD-RSH-CAM's by our DFT code. DD-RSH-CAM's share of exact exchange falls from 100% at short range to 15% at long range, which is the inverse of the crystal's electronic permittivity, and is half way between at 0.3 Å. Where a band edge is made of f levels, DD-RSH-CAM's gap can be far too wide. In our tests of CeO₂ and ThO₂, whose f shells are empty, it is 5.0 and 7.3 eV, where HSE06 gives 3.6 and 6.1.", "At each structure's end our DFT code searched for a lower electronic state, with the net spin free. The atoms were held in that search, so it can miss a state that is lower only once they have moved. For the states that count it found none more than 0.03 eV lower.", "With r²SCAN, VASP also relaxed the states that are stable or nearly so in a larger supercell, of 117 atoms whose images lie 12.8 Å apart, and corrected them likewise. That changed their energies by +0.11 eV at +1 and +0.03 eV at −1. DD-RSH-CAM wasn't run in that cell, and its energies at those charges are given the same changes. Any other charge takes the change of the nearest one that was repeated.", "As the Fermi level rises through the gap, the defect's charge goes from +1 to −1. (+1/−1) lies 3.29 eV above the valence-band top and 1.84 eV below the conduction-band bottom. It takes more than one electron at once, but there the charge 0 lies 0.05 eV higher, so near that a negative U isn't shown.", "Counting from the valence-band top, the study from r²SCAN's energies, in HSE06's gap of 3.6 eV, has (+1/−1) at 2.57 eV. That puts (+1/−1) 1.06 eV below HSE06's conduction-band bottom.", "At a charge of +1, it has 6 O at 1.92 to 2.37 Å, where Ce had 8 O at 2.35 Å (of which 2 O are now 2.94 Å away).", "The defect's own relaxation in DD-RSH-CAM gained 0.33 eV at +1, 0.39 eV at 0 and 0.21 eV at −1.", "The following capture's numbers are only for information, and aren't settled, since one of its two states isn't counted as stable. At a charge of −1 the defect can capture a hole from the valence-band top, which frees 3.25 eV. The atoms then move, by 7.9 amu^½ Å in mass-weighted distance, and give 1.71 eV to phonons, so the emission peaks at 1.54 eV. Of that relaxation, 0.23 eV is the correction for the cell's size, mostly for the ions' polarisation beyond it. The motion and its forces are only those within the cell. By the forces that set off that motion, the phonons' mean energy is 34 meV, and so the Huang–Rhys factor is 50. That makes the band 0.57 eV wide at half its height in the cold, and 0.75 eV at 300 K. The two states' parabolas cross 0.35 eV up, which is the classical barrier to capture without light. Any error in DD-RSH-CAM's gap passes into these energies. This capture is at the level (0/−1), 3.25 eV above the valence-band top and 1.89 eV below the conduction-band bottom. That isn't among the levels above, since the state at a charge of 0 misses being stable by 0.05 eV where it comes nearest. In that state, with one unpaired electron and 98% of the atoms' spin on one Ce, it has 6 O at 1.95 to 2.24 Å, where Ce had 8 O at 2.35 Å (of which 2 O are now 3.04 Å away)."]}, "run_times": ["HSE06 single point, with a search for lower states, in our DFT code, 2 runs (60 atoms): 368 to 666 s each on 8 vCPUs (AMD EPYC, Intel Xeon).", "HSE06 relaxation, with a search for lower states, in our DFT code, 5 runs (60 atoms): 157 to 8,511 s each on 8 vCPUs (AMD EPYC, Intel Xeon).", "HSE06 band edges of the host in our DFT code (3 atoms): 9 s on 16 vCPUs (AMD EPYC).", "DD-RSH-CAM single point, with a search for lower states, in our DFT code, 2 runs (60 atoms): 804 to 1,973 s each on 8 vCPUs (AMD EPYC, Intel Xeon).", "DD-RSH-CAM relaxation, with a search for lower states, in our DFT code, 6 runs (60 atoms): 226 to 17,373 s each on 8 vCPUs (AMD EPYC, Intel Xeon).", "DD-RSH-CAM band edges of the host in our DFT code (3 atoms): 10 s on 16 vCPUs (AMD EPYC).", "HSE06 single point of a reference in our DFT code, 2 runs (1 to 2 atoms): 25 to 36 s each on 8 vCPUs (AMD EPYC).", "r²SCAN single point, with a search for lower states, in our DFT code, 3 runs (60 atoms): 41 to 131 s each on 8 vCPUs (AMD EPYC, Intel Xeon).", "r²SCAN single point of a reference in our DFT code, 2 runs (1 to 2 atoms): 3 to 5 s each on 8 vCPUs (AMD EPYC)."]}